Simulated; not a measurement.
{"formula": "TiMnRh2", "space_group": "P4/mmm", "property": "relaxed structure and formation energy", "method": {"name": "r²SCAN", "program": "dft", "known_error": "On magnetic metals in our tests, it missed measured formation enthalpies by 0.08 eV per atom and volumes by 2% on average. Its competing phases and elements may have used any of our builds. Put on one zero, their energies agreed within 0.13 meV per atom in nine of ten, but about one magnetic run in fifty ended in another state."}, "notes": ["A learned potential took the relaxation's first steps, and DFT finished it. No distortion of lower symmetry was looked for, except any that an order of spins or orbitals brings, so the crystal may be unstable against one.", "The hull is built from a list of measured and predicted phases of these elements, in the same method. Most of those were relaxed by a learned potential and then loosely by DFT, which in a few left the potential's cell as it was.", "In our tests the cohesive energies of 22 transition metals missed by 0.4 eV per atom on average, and a compound carries its elements' errors in proportion.", "The states at the Fermi level are averaged over about 0.1 eV.", "The formation energy is relative to ω-Ti (lower in r²SCAN than its usual form), antiferromagnetic δ-Mn (lower in r²SCAN than its usual form) and fcc Rh.", "r²SCAN can give a metal moments that are too large, or that the real one lacks, and can choose the wrong order."], "caution": "Some of these results are doubtful; see the notes after them.", "structure": {"cell": {"a": 3.097, "c": 6.037}, "sites": [["Ti", "1a", 0, 0, 0], ["Mn", "1b", 0, 0, 0.5], ["Rh", "2h", 0.5, 0.5, 0.2416]], "relaxed_in": "r²SCAN", "before_relaxation": {"source": "a calculated one from the Open Quantum Materials Database", "space_group": "P4/mmm", "cell": {"a": 3.107, "c": 6.037}, "sites": [["Ti", "1a", 0, 0, 0], ["Mn", "1b", 0, 0, 0.5], ["Rh", "2h", 0.5, 0.5, 0.2435]]}}, "values": {"formation_energy_eV_per_atom": -0.749, "energy_above_hull_meV_per_atom": 7, "cohesive_energy_eV_per_atom": 5.45, "band_gap_eV": 0.0, "states_at_fermi_level_per_eV_per_atom": 0.21, "unenhanced_sommerfeld_coefficient_mJ_per_K2_per_mol_of_atoms": 0.49, "density_g_per_cm3": 8.85, "volume_Å3_per_atom": 14.47, "magnetic_order": "antiferromagnetic", "kind_of_order_is_decided_in_this_method": false, "net_moment_μB_per_formula_unit": 0.0, "dimensions_of_bonding": 3, "is_polar": false, "nearest_neighbours_Å": {"Ti–Rh": 2.63, "Mn–Rh": 2.69}, "neighbours": {"Ti": "8 Rh at 2.63 Å, 2 Mn at 3.02 Å and 4 Ti at 3.10 Å", "Mn": "8 Rh at 2.69 Å, 2 Ti at 3.02 Å and 4 Mn at 3.10 Å", "Rh": "4 Ti at 2.63 Å, 4 Mn at 2.69 Å and 6 Rh (1 at 2.92, 4 at 3.10 and 1 at 3.12 Å)"}, "lowest_mixture_of_other_formulas": [{"formula": "TiMn2Rh3", "space_group": "Cmmm", "share_of_atoms": 0.714, "formation_energy_eV_per_atom": -0.679, "structure_is_by_analogy": true}, {"formula": "Ti9Rh11", "space_group": "I4/m", "share_of_atoms": 0.238, "formation_energy_eV_per_atom": -0.842, "structure_is_from": "our own calculations"}, {"formula": "Ti2MnRh", "space_group": "P4/mmm", "share_of_atoms": 0.048, "formation_energy_eV_per_atom": -0.583, "structure_is_from": "OQMD"}], "energy_above_that_mixture_meV_per_atom": -36}, "notes_on_the_results": {"notes": ["The crystal lies 7 meV per atom above another structure of this formula, one from the Materials Project in space group Fm-3m. That structure has a formation energy of −0.756 eV per atom and 14.3 Å³ per atom, and is listed with 4 atoms in its primitive cell. On its own mesh of k-points, that structure's gap is zero in r²SCAN.", "The magnetic order is undecided, since the lowest states are too close to rank with confidence.", "It has no gap, as the valence and conduction bands overlap, by at least 0.30 eV."]}, "run_times": {"relaxation_and_ground_state": ["The learned potential PET-OMat, first guess at the structure, which DFT may not use (4 atoms): 12 s on 4 vCPUs (AMD EPYC).", "r²SCAN single point, 11 runs (spin-polarised): from 6 s (4 atoms, 150 k-points) to 32 s (16 atoms, 128 k-points, light settings) on 4 vCPUs (AMD EPYC), summing to 2.9 min.", "r²SCAN single point, 2 runs (8 atoms, spin-polarised): 8 s (704 k-points) and 19 s (1,800 k-points) on 16 vCPUs (AMD EPYC).", "r²SCAN relaxation (4 atoms, 648 k-points, spin-polarised, 5 steps): 15 s on 4 vCPUs (AMD EPYC).", "r²SCAN relaxation, 5 runs (spin-polarised): from 9 s (4 atoms, 3,584 k-points, 5 steps) to 25 s (8 atoms, 1,800 k-points, 4 steps) on 16 vCPUs (AMD EPYC), summing to 95 s.", "r²SCAN single point with band energies, 4 runs (8 atoms, 1,800 k-points, spin-polarised): from 17 s (bands at 31 k-points) to 29 s (bands at 566 k-points) on 16 vCPUs (AMD EPYC), summing to 92 s.", "Together these used 70 vCPU-minutes."]}}